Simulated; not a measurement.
{"formula": "SrAg2Sb2", "space_group": "P4/nmm", "property": "Bader charges", "method": {"name": "r²SCAN+rVV10, with Bader's analysis of the density", "program": "our DFT code", "known_error": "In our tests on over 100 crystals, our DFT code's and VASP's mean charges of an element differed by 0.01 e in the median, and by about 0.3 e at most, in perchlorates, where our DFT code's match a calculation with all the electrons."}, "notes": ["Sites are numbered by element in the order of the structure's list, and are given only where an element's atoms differ by 0.05 e or more.", "A Bader charge is not an oxidation state: in a salt it's usually smaller, and in an alloy it also counts how the atoms share the space.", "Our own script averages the atoms' charges, and gives any maximum of the density on a bond between two like atoms of a non-metal or metalloid to those atoms.", "Electrons between the atoms, as in an electride, count as an atom's unless the density has a maximum there.", "The values leave out spin–orbit coupling."], "structure": {"origin_choice": 2, "cell": {"a": 4.648, "c": 11.905}, "sites": [["Sr", "2c", 0.25, 0.25, 0.2374], ["Ag", "2a", 0.75, 0.25, 0], ["Ag", "2c", 0.25, 0.25, 0.6398], ["Sb", "2b", 0.75, 0.25, 0.5], ["Sb", "2c", 0.25, 0.25, 0.8639]], "relaxed_in": "r²SCAN+rVV10", "starting_structure": "a calculated one from the Alexandria database"}, "values": {"mean_charges_e": {"Sr": 1.45, "Ag": -0.26, "Sb": -0.47}, "charges_of_unlike_sites_e": {"Ag1": -0.16, "Ag2": -0.36, "Sb1": -0.25, "Sb2": -0.68}, "mean_basin_volumes_Å3": {"Sr": 20.9, "Ag": 22.8, "Sb": 31.0}}, "ground_state": {"method": "r²SCAN+rVV10", "program": "our DFT code", "energy_above_hull_meV_per_atom": 33, "magnetic_order": "none"}, "run_times": {"this_property": ["Our DFT code, r²SCAN+rVV10 single point with Bader charges (10 atoms, 384 k-points): 33 s on 4 vCPUs (AMD EPYC)."]}}